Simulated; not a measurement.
{"formula": "C9H7BrO2", "space_group": "P1", "property": "effective masses", "method": {"name": "r²SCAN+rVV10 without spin–orbit coupling or phonons, as the bare bands' conductivity masses, averaged over each edge's carriers at 300 K", "program": "The DFT code and BoltzTraP2 26.3.1"}, "notes": ["A carrier's mass is the harmonic mean over directions.", "The distance to the next band is the least at one k-point, among the states within 0.1 eV of the edge.", "A density-of-states mass gives the effective density of states at 300 K, and can lie under the conductivity mass where a band isn't parabolic.", "Values are capped at 50 mₑ. A heavier mass is only rough, and the interpolation's noise can make it far too light.", "Coordinates of k are in the reciprocal axes of the conventional cell.", "The remaining notes are on the crystal's structure and ground state.", "In a crystal of molecules, the gap in r²SCAN+rVV10 was typically 35 to 45% narrower than by G₀W₀ in our tests."], "structure": {"cell": {"a": 6.141, "b": 6.65, "c": 9.282, "alpha": 95.5, "beta": 93.64, "gamma": 91.13}, "sites": [["C", "1a", 0, 0, 0], ["C", "1a", 0.0005, 0.2182, 0.0445], ["C", "1a", 0.0131, 0.8507, 0.0877], ["C", "1a", 0.0443, 0.8785, 0.2499], ["C", "1a", 0.2024, 0.2198, 0.2836], ["C", "1a", 0.227, 0.0271, 0.3066], ["C", "1a", 0.2258, 0.3632, 0.6554], ["C", "1a", 0.2763, 0.566, 0.6066], ["C", "1a", 0.43, 0.262, 0.7172], ["C", "1a", 0.4799, 0.3234, 0.8785], ["C", "1a", 0.4942, 0.5422, 0.922], ["C", "1a", 0.496, 0.6613, 0.6716], ["C", "1a", 0.4964, 0.691, 0.8337], ["C", "1a", 0.6266, 0.3175, 0.6377], ["C", "1a", 0.6582, 0.5097, 0.6143], ["C", "1a", 0.7964, 0.1811, 0.2712], ["C", "1a", 0.8434, 0.9755, 0.3173], ["C", "1a", 0.9925, 0.2789, 0.2065], ["H", "1a", 0.0036, 0.6952, 0.0391], ["H", "1a", 0.0674, 0.7336, 0.2926], ["H", "1a", 0.1022, 0.3806, 0.7354], ["H", "1a", 0.1532, 0.2675, 0.5619], ["H", "1a", 0.3268, 0.3355, 0.3167], ["H", "1a", 0.3674, 0.9714, 0.3661], ["H", "1a", 0.4016, 0.0991, 0.7075], ["H", "1a", 0.4993, 0.8468, 0.8817], ["H", "1a", 0.5195, 0.8058, 0.6282], ["H", "1a", 0.6536, 0.1675, 0.1935], ["H", "1a", 0.7365, 0.199, 0.6046], ["H", "1a", 0.7501, 0.2773, 0.3657], ["H", "1a", 0.7893, 0.5649, 0.5542], ["H", "1a", 0.9763, 0.4422, 0.2171], ["O", "1a", 0.0054, 0.3459, 0.9587], ["O", "1a", 0.1628, 0.6473, 0.519], ["O", "1a", 0.5044, 0.1967, 0.9644], ["O", "1a", 0.7414, 0.8935, 0.4038], ["Br", "1a", 0.5158, 0.616, 0.1264], ["Br", "1a", 0.9824, 0.9273, 0.7954]], "relaxed_in": "r²SCAN+rVV10", "starting_structure": "a measured one from the Crystallography Open Database"}, "values": {"electron_mass_mₑ": 3.9, "electron_masses_by_direction_mₑ": {"at 7° from a": 2.1, "at 6° from b": 3.3, "normal to the ab plane": "over 50"}, "electron_density_of_states_mass_mₑ": 4.9, "effective_density_of_conduction_states_at_300_K_per_cm3": 2.7e+20, "conduction_bottom_at": "zone-boundary point k = (0, 0.5, 0)", "distance_to_the_next_conduction_band_eV": 0.61, "hole_mass_mₑ": 9.9, "hole_masses_by_direction_mₑ": {"at 20° from [1−10]": 6.9, "at 16° from [110]": 7.5, "at 4° from the normal to the ab plane": 38}, "hole_density_of_states_mass_mₑ": 8.8, "effective_density_of_valence_states_at_300_K_per_cm3": 6.5e+20, "valence_top_at": "zone-boundary point k = (0.5, 0.5, −0.5)", "distance_to_the_next_valence_band_eV": 0.01}, "ground_state": {"method": "r²SCAN+rVV10", "program": "dft", "energy_above_hull_meV_per_atom": 306, "magnetic_order": "none"}, "notes_on_the_results": {"notes": ["Electrons, whose edge lies at the zone-boundary point k = (0, 0.5, 0): 2.12 mₑ at 7° from a, 3.29 at 6° from b and 410 normal to the ab plane, with a harmonic mean of 3.86. Their density-of-states mass, with all bands and valleys, is 4.92 mₑ. At the edge's own wavevector, the next band lies 0.96 eV higher. Among the states within 0.1 eV of the edge, that vertical distance falls to about 0.61 eV."], "on_the_method": {"known_error": "We have no test on crystals of molecules or on bands as narrow as its electrons' and holes', whose masses depend strongly on the functional, and whose real carriers often hop as small polarons."}}, "run_times": {"this_property": ["r²SCAN+rVV10 single point with band energies, 4 runs (38 atoms, 24 k-points): from 14 s (bands at 76 k-points) to 75 s (bands at 320 k-points) on 16 vCPUs (Intel Xeon), summing to 3.3 min.", "BoltzTraP2, band interpolation and Boltzmann transport (38 atoms, 6 bands, 331 irreducible k-points): 3 s on 4 vCPUs (AMD EPYC).", "Together these used 53 vCPU-minutes."]}}